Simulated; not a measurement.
{"formula": "BaTbNpO6", "space_group": "P-31c", "property": "relaxed structure and formation energy", "method": {"name": "r²SCAN", "program": "Our DFT code, and our DFT code for spin–orbit coupling", "known_error": "On compounds of Pa to Cm in our tests, with or without rVV10, it missed over 50 measured formation enthalpies by 0.07 to 0.08 eV per atom and 147 volumes by 2.2% on average."}, "notes": ["A learned potential took the relaxation's first steps, and DFT finished it. No distortion of lower symmetry was looked for, except any that an order of spins or orbitals brings, so the crystal may be unstable against one.", "The values with spin–orbit coupling rest on a further run, with no atom moved. All the others leave it out. With Pa to Cm we haven't tested the coupling's effect on the formation energy against measurement, and it can differ much between functionals and between programs.", "The hull is built from a list of measured and predicted phases of these elements, in the same method. Most of those were relaxed by a learned potential and then loosely by DFT, which in a few left the potential's cell as it was.", "Our list of phases has no other structure of this formula, so none was compared.", "Tb is calculated as trivalent, with its 4f electrons held in the core, so their moment and levels are left out. Its PAW file is pslibrary's, regenerated with an added f projector that was set by agreement with VASP.", "Neptunium has no stable isotope, so this crystal is radioactive.", "With spin–orbit coupling a gap in r²SCAN is usually too narrow, so it needn't be nearer the real one than the gap without."], "values": {"formation_energy_eV_per_atom": -3.181, "energy_above_hull_meV_per_atom": 96, "band_gap_eV": 1.52, "gap_is_direct": false, "least_direct_gap_eV": 1.55, "density_g_per_cm3": 6.53, "volume_Å3_per_atom": 17.79, "magnetic_order_without_4f_moments": "none", "formation_energy_with_spin_orbit_eV_per_atom": -3.227, "band_gap_with_spin_orbit_eV": 1.22, "least_direct_gap_with_spin_orbit_eV": 1.25, "dimensions_of_bonding": 3, "is_polar": false, "nearest_neighbours_Å": {"Np–O": 2.02, "Tb–O": 2.27, "Ba–O": 2.73}, "neighbours": {"Ba": "6 O at 2.73 Å [BaO₆ octahedron]", "Tb": "6 O at 2.27 Å [TbO₆ octahedron, angles 71 to 99°]", "Np": "6 O at 2.02 Å [NpO₆ octahedron, angles 81 to 93°]", "O": "1 Np at 2.02 Å, 1 Tb at 2.27 Å and 1 Ba at 2.73 Å"}, "shortest_distances_of_other_pairs_Å": {"Tb–Np": 3.38}, "lowest_mixture_of_other_formulas": [{"formula": "BaNpO4", "space_group": "Pbcm", "share_of_atoms": 0.444, "formation_energy_eV_per_atom": -3.286, "structure_is_from": "the Materials Project"}, {"formula": "Tb6NpO12", "space_group": "R-3", "share_of_atoms": 0.352, "formation_energy_eV_per_atom": -3.787, "structure_is_from": "Alexandria"}, {"formula": "Ba2NpO5", "space_group": "C2/c", "share_of_atoms": 0.148, "formation_energy_eV_per_atom": -3.254, "structure_is_from": "Alexandria"}, {"formula": "O2", "space_group": "C2/m", "share_of_atoms": 0.056, "formation_energy_eV_per_atom": -0.028, "structure_is_from": "the Materials Project"}], "energy_above_that_mixture_meV_per_atom": 96}, "structure": {"cell": {"a": 5.862, "c": 10.762}, "sites": [["Ba", "2b", 0, 0, 0], ["Tb", "2c", "1/3", "2/3", 0.25], ["Np", "2d", "2/3", "1/3", 0.25], ["O", "12i", 0.0321, 0.3927, 0.6482]], "relaxed_in": "r²SCAN", "before_relaxation": {"source": "a calculated one from the Alexandria database", "space_group": "P-31c", "cell": {"a": 5.896, "c": 10.964}, "sites": [["Ba", "2b", 0, 0, 0], ["Tb", "2c", "1/3", "2/3", 0.25], ["Np", "2d", "2/3", "1/3", 0.25], ["O", "12i", 0.0316, 0.3927, 0.649]]}}, "notes_on_the_results": {"notes": ["Through its 6 O, Ba shares corners with 6 Tb and 6 Np. Through its 6 O, Tb shares edges with 3 Np, and corners with 6 Ba. Through its 6 O, Np shares edges with 3 Tb, and corners with 6 Ba.", "The formation energy is relative to bcc Ba, hcp Tb (with weak ferromagnetic 5d moments in r²SCAN; another order or stacking of that metal may lie slightly lower), α-Np and O₂ molecules.", "Formation energies here have false steps from one lanthanide to the next. In our tests against measurement, and relative to La₂O₃, the sesquioxides in plain r²SCAN are bound too weakly by 0.4 eV for each Pr, 0.25 for Nd and 0.1 for Sm, and too strongly for Tb to Tm. The steps are smaller in alloys. The energy above the hull mostly cancels these steps. These calculations overstate the lanthanides' contraction. In our r²SCAN tests against measured cells, insulators' volumes were typically 2% too large with Pr or Nd and 1 to 2% too small with Dy to Tm, against 0.5% too large with Y, La or Lu. Tb's filled 4f level can really lie above the anions' bands, and narrow the gap greatly. Tb₂O₃'s measured optical gap is 3.8 eV (quoted by Gillen et al., arXiv:1208.0503), while in our test HSE06 gave 5.1 with Tb's 4f shell frozen. Tb is really tetravalent in oxides such as Na₂TbO₃, but is held trivalent here. By this crystal's formula, its anions need more than three electrons from each Tb, so it may really hold Tb⁴⁺, with another gap, a smaller volume and a lower energy.", "No moments survive from a start with parallel spins.", "The band gap is indirect, from a point near k = (0.33, 0.33, 0.01) to Γ. The least direct gap lies at a point near k = (0.33, 0.33, 0.01). Here k is in the reciprocal axes of the conventional cell.", "The earlier builds can't add it with PAW files that hold 4f electrons in the core. The two runs' gaps are 1.25 eV with the coupling and 1.55 eV without it, and the gap that is given adds that change to the ground state's own."]}, "run_times": {"relaxation_and_ground_state": ["The learned potential PET-OMat, first guess at the structure, which DFT may not use (18 atoms): 9 s on 4 vCPUs (AMD EPYC).", "Our DFT code, r²SCAN single point, 2 runs (18 atoms): 30 s (150 k-points) and 58 s (48 k-points, spin-polarised) on 4 vCPUs (Intel Xeon).", "Our DFT code, r²SCAN single point (18 atoms, 48 k-points, spin-polarised): 22 s on 16 vCPUs (AMD EPYC).", "Our DFT code, r²SCAN relaxation (18 atoms, 48 k-points, 6 steps): 35 s on 16 vCPUs (Intel Xeon).", "Our DFT code, r²SCAN single point with band energies (18 atoms, 48 k-points, bands at 39 k-points): 18 s on 16 vCPUs (Intel Xeon).", "Our DFT code, r²SCAN single point with band energies, 2 runs (18 atoms, 48 k-points): 19 s (bands at 16 k-points) and 32 s (bands at 24 k-points) on 4 vCPUs (Intel Xeon).", "Our DFT code, r²SCAN single point with band energies (18 atoms, 32 k-points, bands at 9 k-points): 53 s on 4 vCPUs (Intel Xeon).", "Our DFT code, r²SCAN+SOC single point with band energies (18 atoms, 32 k-points, bands at 9 k-points, with a search for the band edges over many further k-points): 1.7 min on 4 vCPUs (Intel Xeon).", "Together these used 40 vCPU-minutes."]}}